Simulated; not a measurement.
{"material": "amorphous SiO₂/largely crystalline HfO₂ with an oxide layer of 50% Sr and 50% Ta", "family": "dipole layers between amorphous silica and largely crystalline hafnia", "design": {"dopant": "Ta", "codopant": "Sr", "share": 50}, "added_cations_1e14_per_cm2": {"Sr": 3.63, "Ta": 3.63}, "method": "Learned potentials made this structure. NEP89 quenched the two films, and PET-MAD relaxed them, and then, with every mass set to 25 u, melted the middle of the stack at 5000 K, held it at 3200 K for 4.5 ps, cooled it to 1400 K in 9 ps and then to 100 K, and relaxed it. r²SCAN at 500 eV (PAW, Γ point, dipole correction) then relaxed it for up to 12 steps, towards 0.12 eV/Å. Atoms tagged 0 stayed where the potentials put them, and those tagged 2 moved as one body. The undoped stacks' and crystalline oxides' values were calculated beforehand in the DFT code, with the same PAW files. A threshold shift is the vacuum step of a blank, which is the same stack with a layer of HfO₂, less this stack's.", "check_against_measurements": "This method missed its check: for six elements, differences between mean shifts were 0.32 V off, where 0.25 was allowed and predicting no change gives 0.44. That supports a large change's direction, and not its size. The other quantities are unchecked. Measured with Sr alone, in other stacks: the most negative of five caps of unknown dose (Kirsch et al., Applied Physics Letters, 2008), whose shifts were 0.25 to 0.6 V in size (Sivasubramani et al., VLSI Symposium 2007).", "limits": "There is no silicon channel, gate metal or fixed charge, and the layer was put at the interface by hand. The potentials have no explicit long-range electrostatics. PET-MAD's energies favour large dipoles more than r²SCAN's do, so it probably exaggerates differences between layers. The slab's free faces can set its gap. The melt's height is fixed by an assumed volume for each oxide, which the added thickness mostly repeats.", "note": "This is one small glass. Its step scatters from glass to glass by 0.6 to 1.2 V, depending on the layer, so only the mean of many is a prediction. A state's shares are as the DFT code divides it among the atoms, and another division would give other shares.", "zero_of_the_shifts": "The blank only adds HfO₂ to HfO₂, which should shift nothing, yet its vacuum step lies 0.26 ± 0.05 V from that of the stack with no layer, for an unknown cause. So the zero of these shifts is unsure by about that much, and those from the blank were mostly more negative than the measured ones.", "threshold_shift_of_all_cells_V": {"mean": -0.627, "standard_error": 0.074, "cells": 128, "mean_from_the_stack_with_no_layer": -0.362}, "r2SCAN": {"vacuum_step_hafnia_less_silica_eV": -2.354, "slab_gap_eV": 3.37, "highest_filled_state_shares": {"Si": 0.05, "O": 0.94, "Hf": 0.0, "Ta": 0.0, "Sr": 0.01}, "lowest_empty_state_shares": {"Si": 0.0, "O": 0.43, "Hf": 0.57, "Ta": 0.0, "Sr": 0.0}, "threshold_shift_V": 0.738, "largest_force_left_eV_per_angstrom": 0.211, "dopants": {"Sr": {"effective_coordination_number": 5.42, "oxygen_bond_angstrom": 2.542, "share_of_its_oxygens_on_Si": 0.33, "share_of_its_oxygens_on_Hf": 0.62}, "Ta": {"effective_coordination_number": 4.43, "oxygen_bond_angstrom": 1.907, "share_of_its_oxygens_on_Si": 0.25, "share_of_its_oxygens_on_Hf": 0.56}}, "Si_O_Si_bridges": 44, "oxygens_on_one_Si": 9, "O_O_bonds": 0}, "structure_from_the_learned_potentials": {"cell_angstrom": [10.5, 10.5, 29.0], "elements": "Si O Si O O O O O O Si O O O O Si Si O Si O Si O O O O Si O Si Si O O Si O O Si Si Si O O O Si O Si O O O Si Si Si Si O O O O O O O O O O O Si Si O O Si O O Si O O O O Hf O O O O O O O O O O O Hf Hf Hf O Hf O O O O O Hf Hf O O Hf O Hf O O O Hf O O O O Hf Hf O O Hf O O O O Hf Hf O O Hf Hf O O Hf O O Hf O O O Hf Hf O O O Hf O Hf O Hf O O Ta Ta O O O O Sr Sr O Ta O Sr O Ta Sr O O O O O O", "tags": "1110101011001010111000011000011000001001101011011110011011100010000111001111212221121112122211122121222212112221222121112112111221111221122122221111111111111111111111", "positions_angstrom": [[6.134, 8.293, 11.333], [9.794, 1.777, 10.399], [2.108, 9.555, 10.844], [9.895, 1.526, 5.986], [7.068, 1.888, 11.528], [2.95, 8.216, 5.263], [5.357, 9.43, 12.221], [3.954, 6.67, 8.688], [0.598, 0.934, 12.933], [0.357, 10.442, 14.226], [7.539, 0.433, 5.217], [5.524, 9.154, 5.188], [2.074, 3.414, 13.017], [8.316, 4.594, 7.629], [9.432, 5.216, 12.579], [4.426, 3.384, 8.511], [4.693, 1.609, 12.411], [7.242, 4.336, 8.783], [1.702, 2.491, 10.358], [0.412, 2.685, 6.528], [1.203, 8.597, 7.175], [1.874, 0.763, 8.153], [1.94, 2.366, 6.112], [7.071, 5.45, 9.96], [6.516, 5.456, 11.481], [10.326, 4.081, 5.964], [7.068, 9.426, 5.659], [8.041, 10.284, 8.258], [0.317, 2.795, 8.157], [5.58, 6.741, 11.807], [4.33, 0.039, 12.808], [9.375, 7.399, 7.209], [2.1, 6.208, 6.758], [9.219, 7.242, 5.591], [4.06, 9.236, 5.918], [2.875, 1.327, 6.963], [9.267, 10.399, 14.439], [3.12, 4.274, 8.183], [8.546, 5.795, 5.266], [8.164, 1.693, 10.308], [6.48, 1.455, 15.366], [1.636, 7.568, 5.985], [7.678, 8.308, 11.562], [5.764, 4.244, 8.158], [7.706, 3.003, 9.498], [5.564, 2.544, 11.417], [8.265, 1.59, 6.094], [4.289, 8.253, 8.93], [0.695, 7.012, 10.464], [4.768, 2.758, 10.007], [7.782, 0.158, 9.802], [0.289, 7.352, 5.058], [3.415, 0.221, 5.919], [10.299, 6.205, 11.612], [3.172, 9.07, 9.733], [9.588, 9.929, 7.922], [7.84, 5.423, 12.414], [5.662, 8.396, 9.763], [9.855, 3.695, 12.377], [7.849, 1.303, 7.673], [10.303, 8.498, 7.972], [2.657, 5.803, 8.232], [1.569, 6.035, 9.481], [7.112, 9.356, 7.291], [8.732, 4.411, 6.085], [4.313, 8.902, 7.469], [8.168, 8.371, 5.057], [0.861, 1.523, 9.282], [0.993, 0.038, 10.229], [10.295, 7.913, 9.475], [4.19, 2.051, 7.609], [7.878, 3.098, 5.592], [2.58, 6.62, 19.804], [4.69, 3.246, 19.942], [0.83, 3.28, 20.435], [3.876, 0.84, 20.218], [0.783, 4.299, 23.942], [2.898, 8.291, 18.906], [4.284, 4.3, 23.942], [0.784, 9.549, 23.942], [9.536, 1.89, 21.933], [2.194, 1.87, 18.378], [0.684, 9.721, 18.063], [7.784, 9.548, 23.942], [6.744, 8.632, 20.076], [5.324, 0.061, 16.208], [6.055, 4.768, 19.595], [4.285, 9.548, 23.942], [9.446, 6.362, 19.037], [6.035, 9.865, 22.122], [6.032, 1.892, 21.933], [9.535, 9.865, 22.122], [6.264, 7.314, 18.639], [4.371, 5.879, 20.339], [2.373, 1.891, 16.372], [2.533, 8.398, 23.513], [4.281, 7.108, 23.88], [0.662, 6.245, 20.255], [9.535, 3.148, 23.515], [5.639, 1.633, 17.715], [4.285, 5.733, 22.412], [7.786, 4.299, 23.943], [7.787, 7.106, 23.883], [4.286, 1.858, 23.889], [9.443, 3.029, 19.853], [2.534, 4.617, 22.124], [2.54, 5.862, 15.835], [8.215, 6.33, 17.132], [9.535, 4.612, 22.12], [6.035, 3.148, 23.516], [9.535, 8.397, 23.514], [7.318, 3.056, 19.802], [0.784, 7.106, 23.886], [4.286, 0.486, 22.417], [2.528, 7.144, 21.929], [2.514, 4.847, 18.647], [0.785, 1.858, 23.888], [7.718, 0.164, 20.325], [5.928, 3.186, 16.268], [5.898, 1.431, 19.67], [2.536, 1.896, 21.934], [6.182, 4.825, 14.949], [9.794, 10.164, 19.406], [2.534, 3.15, 23.517], [0.47, 6.64, 17.548], [8.704, 8.384, 19.332], [2.491, 10.254, 18.924], [6.036, 4.616, 22.124], [6.035, 7.141, 21.93], [2.692, 2.814, 20.039], [7.826, 5.746, 20.246], [0.953, 0.226, 20.355], [9.447, 1.456, 18.645], [7.786, 0.483, 22.415], [0.784, 5.735, 22.413], [5.851, 4.571, 17.718], [1.042, 0.769, 15.475], [7.784, 1.856, 23.884], [0.786, 0.485, 22.416], [3.956, 2.926, 15.723], [7.787, 5.732, 22.413], [9.538, 7.141, 21.931], [6.034, 8.398, 23.512], [2.536, 9.869, 22.125], [7.256, 7.267, 15.068], [6.68, 7.884, 16.819], [0.85, 2.537, 12.038], [5.602, 9.864, 19.211], [9.759, 4.46, 18.56], [5.628, 4.128, 11.958], [0.905, 8.947, 14.16], [8.866, 1.354, 16.186], [8.967, 8.27, 13.424], [3.361, 0.084, 17.041], [7.948, 5.403, 15.438], [4.988, 8.407, 16.277], [3.86, 4.701, 13.922], [1.021, 3.434, 16.369], [1.459, 5.106, 17.09], [2.282, 8.436, 16.017], [1.494, 8.107, 11.354], [8.082, 3.671, 16.148], [9.471, 5.632, 14.201], [4.273, 10.439, 14.433], [7.216, 9.648, 16.822], [2.898, 10.24, 12.094]]}, "structure_after_r2SCAN": {"cell_angstrom": [10.5, 10.5, 29.0], "elements": "Si O Si O O O O O O Si O O O O Si Si O Si O Si O O O O Si O Si Si O O Si O O Si Si Si O O O Si O Si O O O Si Si Si Si O O O O O O O O O O O Si Si O O Si O O Si O O O O Hf O O O O O O O O O O O Hf Hf Hf O Hf O O O O O Hf Hf O O Hf O Hf O O O Hf O O O O Hf Hf O O Hf O O O O Hf Hf O O Hf Hf O O Hf O O Hf O O O Hf Hf O O O Hf O Hf O Hf O O Ta Ta O O O O Sr Sr O Ta O Sr O Ta Sr O O O O O O", "tags": "1110101011001010111000011000011000001001101011011110011011100010000111001111212221121112122211122121222212112221222121112112111221111221122122221111111111111111111111", "positions_angstrom": [[6.107, 8.293, 11.329], [9.86, 1.899, 10.431], [2.076, 9.54, 10.816], [9.895, 1.526, 5.986], [7.118, 1.924, 11.54], [2.95, 8.216, 5.263], [5.489, 9.445, 12.319], [3.954, 6.67, 8.688], [1.35, 1.55, 12.936], [0.508, 11.013, 13.916], [7.539, 0.433, 5.217], [5.524, 9.154, 5.188], [2.046, 4.274, 12.408], [8.316, 4.594, 7.629], [9.457, 5.369, 12.557], [4.426, 3.384, 8.511], [4.697, 1.602, 12.282], [7.245, 4.335, 8.788], [1.808, 2.561, 10.204], [0.412, 2.685, 6.528], [1.203, 8.597, 7.175], [1.874, 0.763, 8.153], [1.94, 2.366, 6.112], [7.135, 5.418, 10.025], [6.536, 5.477, 11.524], [10.326, 4.081, 5.964], [7.068, 9.426, 5.659], [8.041, 10.284, 8.258], [0.317, 2.795, 8.157], [5.525, 6.737, 11.796], [4.374, 0.07, 12.739], [9.375, 7.399, 7.209], [2.1, 6.208, 6.758], [9.219, 7.242, 5.591], [4.06, 9.236, 5.918], [2.875, 1.327, 6.963], [9.43, 11.126, 13.652], [3.12, 4.274, 8.183], [8.546, 5.795, 5.266], [8.224, 1.731, 10.33], [6.342, 1.881, 15.034], [1.636, 7.568, 5.985], [7.664, 8.158, 11.373], [5.764, 4.244, 8.158], [7.719, 2.996, 9.482], [5.61, 2.576, 11.396], [8.265, 1.59, 6.094], [4.214, 8.258, 8.917], [0.696, 7.027, 10.413], [4.805, 2.794, 9.998], [7.875, 0.182, 9.823], [0.289, 7.352, 5.058], [3.415, 0.221, 5.919], [10.201, 6.222, 11.422], [2.968, 8.976, 9.607], [9.588, 9.929, 7.922], [7.808, 5.514, 12.587], [5.521, 8.494, 9.818], [9.803, 3.822, 12.406], [7.849, 1.303, 7.673], [10.303, 8.498, 7.972], [2.657, 5.803, 8.232], [1.564, 6.041, 9.46], [7.112, 9.356, 7.291], [8.732, 4.411, 6.085], [4.313, 8.902, 7.469], [8.168, 8.371, 5.057], [0.887, 1.548, 9.269], [0.973, 0.087, 10.291], [10.307, 7.975, 9.479], [4.19, 2.051, 7.609], [7.878, 3.098, 5.592], [2.532, 7.221, 19.305], [4.661, 3.897, 19.52], [0.767, 3.963, 19.978], [3.951, 1.374, 19.794], [0.76, 4.94, 23.444], [2.921, 8.933, 18.549], [4.262, 4.941, 23.444], [0.761, 10.19, 23.444], [9.513, 2.531, 21.434], [2.196, 2.495, 17.977], [0.663, 10.254, 17.72], [7.761, 10.188, 23.443], [6.693, 9.317, 19.538], [5.311, 0.516, 16.071], [6.026, 5.433, 19.078], [4.263, 10.189, 23.444], [9.441, 7.043, 18.566], [6.012, 10.506, 21.624], [6.01, 2.533, 21.434], [9.513, 10.506, 21.623], [6.323, 7.828, 18.274], [4.316, 6.502, 19.844], [2.301, 2.436, 15.964], [2.511, 9.039, 23.015], [4.258, 7.749, 23.382], [0.622, 6.86, 19.801], [9.512, 3.789, 23.016], [5.467, 2.312, 17.301], [4.262, 6.374, 21.914], [7.764, 4.94, 23.444], [7.764, 7.748, 23.384], [4.263, 2.499, 23.391], [9.414, 3.739, 19.295], [2.511, 5.258, 21.626], [2.368, 6.412, 15.468], [8.142, 6.78, 16.697], [9.513, 5.253, 21.622], [6.012, 3.789, 23.017], [9.513, 9.038, 23.015], [7.285, 3.693, 19.261], [0.762, 7.747, 23.388], [4.263, 1.127, 21.918], [2.506, 7.785, 21.43], [2.424, 5.409, 18.198], [0.763, 2.498, 23.39], [7.657, 0.816, 19.828], [5.774, 3.711, 15.764], [5.883, 2.118, 19.205], [2.514, 2.536, 21.436], [5.996, 5.46, 14.599], [9.76, 10.834, 18.94], [2.512, 3.791, 23.019], [0.475, 7.344, 17.168], [8.666, 9.02, 18.868], [2.462, 10.88, 18.571], [6.013, 5.257, 21.626], [6.013, 7.782, 21.432], [2.64, 3.54, 19.566], [7.924, 6.229, 19.742], [0.897, 0.941, 19.892], [9.43, 2.12, 18.152], [7.763, 1.124, 21.917], [0.761, 6.376, 21.914], [5.732, 5.097, 17.251], [0.859, 1.215, 15.367], [7.762, 2.498, 23.386], [0.763, 1.126, 21.917], [3.827, 3.467, 15.187], [7.764, 6.373, 21.915], [9.515, 7.782, 21.432], [6.012, 9.039, 23.014], [2.513, 10.51, 21.627], [7.335, 7.823, 14.611], [6.759, 8.368, 16.376], [0.967, 2.98, 11.823], [5.667, 10.5, 18.45], [9.895, 5.112, 17.948], [5.678, 4.142, 11.97], [0.941, 9.484, 13.908], [8.772, 1.855, 15.578], [9.181, 8.797, 12.968], [3.302, 0.65, 16.727], [7.834, 5.891, 14.952], [5.017, 8.822, 16.052], [3.726, 5.515, 13.547], [0.978, 3.953, 15.908], [1.256, 5.639, 16.702], [2.275, 8.946, 15.776], [1.438, 8.101, 11.392], [7.916, 4.144, 15.637], [9.627, 6.025, 14.058], [4.201, 10.63, 14.343], [7.33, 10.124, 16.343], [3.021, 10.11, 11.985]]}, "run_times": ["melt and quench of 2 cells with the learned potential PET-MAD, 64 runs (166 atoms): 3,141 to 6,192 s each on 4 vCPUs (AMD EPYC).", "r²SCAN relaxation, 128 runs (166 atoms): 117 to 1,399 s each on 16 vCPUs (AMD EPYC, Intel Xeon).", "HSE06 single point, 4 runs (166 atoms): 472 to 750 s each on 16 vCPUs (AMD EPYC, Intel Xeon)."]}